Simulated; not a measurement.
{"formula": "Tm3CuO6", "space_group": "P-1", "property": "magnetic ground state among collinear orders", "method": {"name": "r²SCAN", "program": "our DFT code", "known_error": "On insulators without a U in our tests, it told rightly whether a magnet has a net moment or is an antiferromagnet in 124 of 135, missed measured ordered moments by 0.4 μB on average, and gave an order to 9 of 22 that really have none. Its competing phases and elements may have used any of our builds. Put on one zero, their energies agreed within 0.13 meV per atom in nine of ten, but about one magnetic run in fifty ended in another state."}, "notes": ["Tm is calculated as trivalent, with its 4f electrons held in the core, so their moment and levels are left out. Its PAW file is pslibrary's, regenerated with an added f projector that was set by agreement with VASP.", "Tm's empty 4f level may really lie below the conduction band, and narrow the gap.", "In our tests on oxides and fluorides of Cu or Ag that is beyond divalent, the gap in r²SCAN was typically 45 to 65% narrower than HSE06's, which may itself be too wide."], "structure": {"cell": {"a": 3.484, "b": 5.318, "c": 6.755, "alpha": 90.66, "beta": 102.31, "gamma": 91.73}, "sites": [["Tm", "1a", 0, 0, 0], ["Tm", "2i", 0.3904, 0.4663, 0.7313], ["Cu", "1b", 0, 0, 0.5], ["O", "2i", 0.1258, 0.8078, 0.2982], ["O", "2i", 0.1543, 0.2984, 0.3913], ["O", "2i", 0.4768, 0.7423, 0.9755]], "relaxed_in": "r²SCAN", "starting_structure": "a calculated one from the Open Quantum Materials Database"}, "values": {"magnetic_order_without_4f_moments": "none", "kind_of_order_is_decided_in_this_method": true, "net_moment_without_4f_moments_μB_per_formula_unit": 0.0}, "ground_state": {"method": "r²SCAN", "program": "our DFT code", "energy_above_hull_meV_per_atom": 20}, "notes_on_the_results": {"notes": ["No lower state came from starting with parallel or opposed spins."]}}